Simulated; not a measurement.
{"formula": "CaCuO2", "space_group": "Cmmm", "property": "lattice thermal conductivity", "of": {"temperature_K": 600}, "method": {"name": "the phonons' Boltzmann equation with three-phonon, four-phonon and isotope scattering but none by spins, and wave-like tunnelling between branches, on forces from r²SCAN", "program": "The DFT code, phono3py 4.13 and FourPhonon 1.3, with our own scripts for the force constants", "known_error": "In our test of r²SCAN near 300 K on 7 crystals with such strongly damped phonons, it was typically a factor of 1.4 from the measured value, and mostly too low. None of those was a metal or a magnet, or held hydrogen."}, "notes": ["The crystal is taken as perfectly ordered, and any mixing of its elements on one kind of site, as in a solid solution, would usually lower the conductivity, and greatly if their masses differ widely.", "The conductivity is a mean over directions, for the perfect lattice as it is at 0 K, whether or not that survives to this temperature.", "The force constants were fitted to the forces in 34 randomly displaced supercells, with Born charges found by perturbation theory with PBEsol+U, on the crystal as relaxed in that, with a U of 7 eV on Cu.", "The forces are those of the antiferromagnetic state that was calculated, at 0 K. Heat that the spins carry is left out, and so is their scattering of phonons. That scattering would lower the lattice's part, above all where the spins are disordered. In our test at 300 K, MnF₂, MnO and MnTe, and NiO and Fe₂O₃ with a U, came out at 0.7 to 1.4 times their measured conductivities, but Cr₂O₃ at 3.4 times.", "The strongest bonds set the cubic forces' share, which says little of a loosely held atom.", "The carriers' medians are weighted by the heat that each mode carries, and that of the free path needn't be the product of the other two. These medians follow whichever modes still carry the heat, so more scattering can raise them.", "Branches are counted from the lowest at each wavevector.", "The phonons' mesh has 1,350 wavevectors, and a listed mode's share of the heat is that of all its equivalent wavevectors together. The modes nearest Γ also stand for the longer waves that the mesh misses, so their shares, and those of the lowest frequencies, depend on the mesh. The four-phonon rates are sampled at random, so the lifetime and share of a mode that is scattered mostly that way can be far off.", "Tunnelling between branches is in the conductivity, and is left out of the shares of the heat and of the medians.", "The grains' walls are taken to scatter every phonon. The values by axis within one grain have the bulk crystal's tunnelling.", "An element's sites are numbered in the order in which the structure lists them.", "The heat capacity and the diffusivity too are the vibrations' alone.", "Wavevectors q are in the reciprocal axes of the conventional cell. After ≡ comes the shortest equivalent one.", "The remaining notes are on the crystal's structure and ground state.", "The crystal's relaxation began in space group P2_12_12 with 16 atoms in the primitive cell, and ended within 0.03 Å of the higher symmetry of space group Cmmm.", "A real form can lie above another if it is made at high pressure or temperature. DFT can also misrank two forms, as r²SCAN puts rutile above anatase, and hcp Co above bcc.", "r²SCAN can choose the wrong magnetic order, or give one to a crystal that really has none."], "caution": "Some of these results are doubtful; see the notes after them.", "values": {"conductivity_W_per_m_K": 3.5, "conductivity_by_axis_W_per_m_K": {"a": 3.4, "b": 3.8, "c": 3.3}, "isotopically_pure_conductivity_W_per_m_K": 3.5, "conductivity_in_100_nm_grains_W_per_m_K": 3.2, "conductivity_by_axis_within_one_100_nm_grain_W_per_m_K": {"a": 3.1, "b": 3.4, "c": 3.1}, "frequency_below_which_heat_is_carried_in_100_nm_grains_cm-1": {"50%": 126, "90%": 349}, "percent_of_heat_by_the_lowest_three_branches_in_100_nm_grains": 51, "lattice_thermal_diffusivity_mm2_per_s": 1.0, "isochoric_heat_capacity_MJ_per_m3_K": 3.36, "heat_carriers": {"median_free_path_nm": 2.7, "median_speed_km_per_s": 3.8, "median_lifetime_ps": 0.74, "percent_of_heat_capacity_that_carries_half_the_heat": 3.3}, "frequency_below_which_heat_is_carried_cm-1": {"50%": 115, "90%": 333}, "percent_of_heat_by_frequency_cm-1": {"0 to 50": 11, "50 to 100": 31, "100 to 150": 19, "150 to 200": 13, "200 to 250": 8, "250 to 300": 6, "300 to 350": 4, "350 to 400": 2, "400 to 450": 2, "450 to 500": 2, "over 500": 3}, "percent_of_heat_by_branch": {"1": 12, "2": 21, "3": 22, "4": 6, "5": 3, "6": 4, "7 to 24": 32}, "modes_that_carry_the_most_heat": [{"branch": 3, "at": "q = (0, 1/5, 0)", "equivalent_wavevectors": 2, "frequency_cm-1": 53, "speed_km_per_s": 8.7, "lifetime_ps": 13, "percent_of_heat": 3.9}, {"branch": 2, "at": "q = (1/9, 1/5, 0)", "equivalent_wavevectors": 4, "frequency_cm-1": 48, "speed_km_per_s": 5.3, "lifetime_ps": 13, "percent_of_heat": 2.9}, {"branch": 3, "at": "q = (1/9, 0, 0)", "equivalent_wavevectors": 2, "frequency_cm-1": 58, "speed_km_per_s": 8.4, "lifetime_ps": 7.3, "percent_of_heat": 2.5}, {"branch": 2, "at": "q = (1/9, 1/5, 1/15)", "equivalent_wavevectors": 8, "frequency_cm-1": 51, "speed_km_per_s": 5.2, "lifetime_ps": 4.5, "percent_of_heat": 1.8}, {"branch": 3, "at": "q = (0, 1/5, 1/15)", "equivalent_wavevectors": 4, "frequency_cm-1": 54, "speed_km_per_s": 8.0, "lifetime_ps": 3.4, "percent_of_heat": 1.8}, {"branch": 2, "at": "q = (0, 1/5, 1/15)", "equivalent_wavevectors": 4, "frequency_cm-1": 44, "speed_km_per_s": 5.3, "lifetime_ps": 5.9, "percent_of_heat": 1.4}, {"branch": 3, "at": "q = (0, 0, 1/15)", "equivalent_wavevectors": 2, "frequency_cm-1": 44, "speed_km_per_s": 5.9, "lifetime_ps": 7.8, "percent_of_heat": 1.4}, {"branch": 3, "at": "q = (1/9, 0, 1/15)", "equivalent_wavevectors": 4, "frequency_cm-1": 63, "speed_km_per_s": 7.3, "lifetime_ps": 2.7, "percent_of_heat": 1.2}], "heat_capacity_weighted_anharmonic_linewidth_percent_of_frequency": 7.5, "cubic_forces_at_classical_thermal_displacements_percent_of_harmonic": 25, "four_phonon_percent_of_heat_carrying_phonons_scattering": 19, "tunnelling_percent_of_conductivity": 22}, "structure": {"cell": {"a": 5.408, "b": 11.029, "c": 3.143}, "sites": [["Ca", "4i", 0, 0.1357, 0], ["Cu", "4j", 0, 0.3775, 0.5], ["O", "4f", 0.25, 0.25, 0.5], ["O", "4h", 0.2461, 0, 0.5]], "relaxed_in": "r²SCAN", "starting_structure": "a calculated one from the Materials Project"}, "ground_state": {"method": "r²SCAN", "program": "dft", "energy_above_hull_meV_per_atom": 57, "magnetic_order": "antiferromagnetic"}, "notes_on_the_results": {"notes": ["The conductivity would be 21% higher without four-phonon scattering, and 4% lower in the relaxation-time approximation.", "Our own correction for the longest sound waves, which phono3py's mesh samples poorly, gives 6% of the conductivity.", "Tunnelling isn't calculated again for the mean values without four-phonon scattering, with one isotope of each element and in grains, but is held at 0.76 W/(m K).", "By the fitted force constants, the lowest optical mode at Γ is 109 cm⁻¹, moving the atoms mostly along c, with 100% of its kinetic energy on O (100% on O2); and the lowest mode of the waves that double the cell, at the zone-boundary point q = (1, 0, 0) ≡ (0, 1, 0), is 23 cm⁻¹, moving the atoms mostly along c, with 49% of its kinetic energy on Ca, 32% on Cu and 19% on O (19% on O1). Under 40 cm⁻¹ the fit can be off by tens of cm⁻¹, and can hide a weak instability.", "At 600 K its phonons are strongly damped. Heat then also shifts their frequencies, which is left out, and can change the value by a third or more.", "A separate calculation of its harmonic spectrum, by frozen waves, found no imaginary mode at its own wavevectors.", "The remaining notes are on the crystal's structure and ground state.", "Another structure of this formula, one from the Materials Project in space group P4/mmm, lies 49 meV per atom below the crystal.", "Without a U, the gap in r²SCAN of a compound with moments on an open d shell can be several times too narrow."]}, "run_times": {"this_property": ["Drawing of randomly displaced supercells: 2 s on 4 vCPUs (AMD EPYC).", "r²SCAN single point, 38 runs (spin-polarised): from 39 s (96 atoms, 6 k-points) to 5.4 min (160 atoms, 12 k-points) on 16 vCPUs (AMD EPYC), summing to 65 min.", "PBEsol+U single point, 3 runs (spin-polarised): from 22 s to 24 s (both of those: 32 atoms, 24 k-points) on 4 vCPUs (AMD EPYC), summing to 68 s.", "PBEsol+U single point, 2 runs (32 atoms, spin-polarised): 17 s (108 k-points) and 21 s (128 k-points) on 16 vCPUs (AMD EPYC).", "PBEsol+U search for the lowest filling of the orbitals (32 atoms, 8 k-points, spin-polarised, light settings): 25 s on 4 vCPUs (AMD EPYC).", "PBEsol+U relaxation (32 atoms, 48 k-points, spin-polarised, 7 steps): 34 s on 16 vCPUs (AMD EPYC).", "PBEsol+U single point with band energies, 2 runs (16 atoms, 240 k-points, spin-polarised): 14 s (bands at 67 k-points) and 18 s (bands at 115 k-points) on 16 vCPUs (AMD EPYC).", "PBEsol+U DFPT permittivity and Born charges with their ground state (16 atoms, 128 k-points, 320-point k-mesh for the field's response in a reduced basis, spin-polarised): 12 min on 16 vCPUs (AMD EPYC).", "phono3py and FourPhonon, phonon Boltzmann transport with three-phonon scattering and randomly sampled four-phonon processes, after a fit of force constants to given forces (8 atoms, 1,350 three-phonon q-points): 3.6 min on 16 vCPUs (AMD EPYC).", "Together these used 22 vCPU-hours."]}}